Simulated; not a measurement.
{"formula": "C30H28N2O4S4", "space_group": "P-1", "property": "refractive index and optical absorption", "method": {"name": "r²SCAN+rVV10 by independent particles, moved to HSE06's gap, without excitons, local fields, phonons or spin–orbit coupling", "program": "dft", "known_error": "In our tests on three crystals of molecules or rare-gas atoms the refractive index was 6 to 9% too high, partly because their relaxed cells are denser than the measured ones."}, "notes": ["Local fields, which are strong in a molecule or a molecular ion, would lower the index most along its bonds, and can halve the birefringence, though they hardly changed a carbonate's.", "The onsets rest on HSE06's gap, which is too narrow in such crystals, and leave out excitons, which lower a real edge and so take back much of that error, or reverse it. In our two tests, that gap lay 0.3 and 0.4 eV above the measured edge of absorption.", "Coordinates of k are in the reciprocal axes of the conventional cell."], "caution": "The crystal's structure or ground state is in some doubt; see the notes after the results.", "values": {"refractive_index_at_long_wavelengths": 2.05, "electronic_permittivity": 4.35, "refractive_index_at_589_nm": 2.42, "refractive_index_at_589_nm_by_polarisation": {"at 54° from b": 1.59, "at 37° from a": 3.44, "at 41° from b": 2.14}, "birefringence_at_long_wavelengths": 0.998, "birefringence_at_589_nm": 1.853, "abbe_number": null, "onset_of_direct_absorption_at_1_per_μm_eV": 1.87, "onset_above_band_gap_eV": 0.08, "onset_of_direct_absorption_at_10_per_μm_eV": 1.87, "direct_absorption_at_589_nm_per_μm": 21, "efficiency_of_an_ideal_solar_cell_0.5_μm_thick_by_direct_absorption_percent": 21.6}, "structure": {"cell": {"a": 5.096, "b": 5.311, "c": 24.919, "alpha": 84.81, "beta": 85.67, "gamma": 83.97}, "sites": [["C", "2i", -0.024, 0.1041, 0.2172], ["C", "2i", 0.0248, 0.8214, 0.436], ["C", "2i", 0.0642, 0.9876, 0.4738], ["C", "2i", 0.1009, 0.6765, 0.7064], ["C", "2i", 0.1171, 0.4297, 0.2605], ["C", "2i", 0.1855, 0.8722, 0.731], ["C", "2i", 0.1887, 0.8477, 0.3886], ["C", "2i", 0.2237, 0.1701, 0.9584], ["C", "2i", 0.2319, 0.4464, 0.1191], ["C", "2i", 0.3855, -0.0055, 0.7013], ["C", "2i", 0.3565, 0.0366, 0.3891], ["C", "2i", 0.3516, 0.3318, 0.1711], ["C", "2i", 0.4517, 0.8869, 0.6525], ["C", "2i", 0.4333, 0.2395, 0.9143], ["C", "2i", 0.5561, 0.4794, 0.9243], ["H", "2i", 0.1204, 0.315, 0.557], ["H", "2i", 0.0732, 0.3299, 0.9638], ["H", "2i", 0.1228, 0.0097, 0.9489], ["H", "2i", 0.1138, 0.3083, 0.1048], ["H", "2i", 0.1856, 0.7378, 0.3541], ["H", "2i", 0.0982, 0.614, 0.128], ["H", "2i", 0.3098, 0.1198, 0.9973], ["H", "2i", 0.3458, 0.2619, 0.8752], ["H", "2i", 0.357, 0.5503, 0.0365], ["H", "2i", 0.4, 0.6374, 0.9279], ["H", "2i", 0.5915, 0.0833, 0.9117], ["H", "2i", 0.48, 0.1508, 0.7137], ["H", "2i", 0.4668, 0.15, 0.1649], ["H", "2i", 0.5189, 0.541, 0.8145], ["O", "2i", 0.0349, 0.0411, 0.8172], ["O", "2i", 0.2491, 0.5982, 0.2689], ["N", "2i", 0.1521, 0.2901, 0.215], ["S", "2i", 0.2658, 0.6355, 0.6457], ["S", "2i", 0.3083, 0.1797, 0.4492]], "relaxed_in": "r²SCAN+rVV10", "starting_structure": "a measured one from the Crystallography Open Database"}, "ground_state": {"method": "r²SCAN+rVV10", "program": "dft", "energy_above_hull_meV_per_atom": 177, "magnetic_order": "none"}, "notes_on_the_results": {"notes": ["Every transition is moved up by 0.50 eV, which makes the least direct gap 1.87 eV, as in HSE06. The band gap in HSE06 is 1.79 eV, and without phonons nothing is absorbed between the two.", "The transition across r²SCAN+rVV10's least direct gap, at the zone-boundary point k = (0.5, 0.5, 0.5), is allowed: its Kane energy 2|p|²/m is 1.21 eV, as a mean over polarisations.", "Some polarisation reaches 1 per μm at 1.87 eV, and at 3.66 eV all of them do, a spread of 1.79 eV. The first polarisation lies at 48° from a and the last at 52° from c, 76° apart. In between, the strongest absorption falls back to 0.00 per μm, at 2.62 eV.", "Up to 9 eV, the mean ε₂, smoothed by 0.1 eV, has 6 peaks, of which the lowest in energy and the most prominent are 7.3 at 2.1 eV, 1.4 at 3.2 eV, 3.0 at 4.5 eV and 2.7 at 8.0 eV.", "Light of 589 nm lies above the direct gap, so the index there is the real part of a complex one, which we haven't tested and which can change fast with the wavelength. The mean index doesn't rise from 656 nm to 486, where it is 3.03 and 1.28, so it has no Abbe number.", "The mean indices, the absorption, its onsets and the efficiency are from n and k averaged over the three principal polarisations, whose permittivities are the eigenvalues of the complex tensor. The electronic permittivity is the mean of those eigenvalues in the static limit, and so needn't be the mean index squared. At 589 nm the three polarisations have indices of 1.59, 2.13 and 3.53, and coefficients 4πk/λ of 0.37, 0.19 and 62 per μm. The principal polarisations aren't all linear here, so their indices differ from those of linear ones, which give the birefringence. The onsets that are given for single polarisations are for linear ones, which needn't be these. Where the polarisations differ much, a real film or powder can be far from their mean, depending on its grains' size and orientation.", "Sunlight (AM1.5G) offers 19.9 mA/cm² above the band gap of 1.79 eV, of which a film 500 nm thick on a mirror, with no reflection at its front, absorbs 15.8 by direct transitions. With only the radiative loss of a perfect absorber with that gap, a film's efficiency would be 21.6%.", "At photon energies where a polarisation has a negative ε₁ and an ε₂ under 0.05, it reflects light and hardly absorbs it, so its k counts as zero in the absorption, the onsets and the efficiency. That holds for a uniform film, and for these smeared lines, which have no far tails. Lines with tails could absorb much of that light, and so could a film of very fine grains, unless all three ε₁ are negative. Counting that k would raise the efficiency from 21.6 to 23.6%. Part of the solar current comes from photon energies at which a polarisation has a negative ε₁, and a flat face would reflect over 90% of its light. Leaving those k out would lower the efficiency from 21.6 to 18.2%.", "The remaining notes are on the crystal's structure and ground state.", "The crystal's relaxation moved far from the starting structure.", "Its volume ends 10% smaller than in the measured structure from which it began. The calculation leaves out thermal and zero-point expansion.", "In our tests on crystals of molecules, so narrow a gap in r²SCAN+rVV10 was typically 25 to 40% narrower than HSE06's, which may itself be too narrow."]}, "run_times": {"this_property": ["HSE06 single point with band energies (68 atoms, 16 k-points, bands at 4 k-points): 74 s on 32 vCPUs (Intel Xeon).", "r²SCAN+rVV10 single point with independent-particle optics (68 atoms, 30 k-points, 266 bands, k·p interpolation between the k-points): 48 s on 16 vCPUs (AMD EPYC).", "r²SCAN+rVV10 single point with independent-particle optics (68 atoms, 30 k-points, 1 k-point for the optics, 81 empty bands): 32 s on 16 vCPUs (AMD EPYC).", "Together these used 61 vCPU-minutes."]}}